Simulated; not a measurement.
{"formula": "WSe2", "space_group": "P6_3/mmc", "property": "point defect", "of": {"defect": "interstitial Zn"}, "method": {"name": "r²SCAN+rVV10 supercell at one k-point, searched from several starting structures in PBEsol, corrected for its size, and set against HSE06's band edges, with the energies of the states that are stable or nearly so from a larger supercell of 114 atoms", "program": "VASP 6.6.1, with our DFT code for the band edges and the permittivity, and pydefect 0.10.1 for the correction", "known_error": "This sort of defect wasn't checked systematically, but donors' levels deeper than 0.1 eV were 0.4 eV from measured ones on average, and anion vacancies' 0.6 eV; formation energies were 0.5 eV off for Schottky and Frenkel pairs, nearly all in halides, and a like calculation of neutral oxygen vacancies was 0.8 eV off; those tests had no larger supercell."}, "notes": ["Charges from +2 to 0 were calculated, in a supercell of 54 atoms whose images lie 9.9 Å apart. There, at one mean-value k-point, away from Γ, VASP relaxed nine defect structures with PBEsol, and then, with r²SCAN+rVV10, the best at each charge that the defect held. A relaxation stops, often at its first step in the second functional, once it is predicted to gain under 4 meV more in the first or 8 meV in the second, and that gain is counted. One that runs out of steps may have up to 50 meV left. The size correction (after Kumagai and Oba) uses a static permittivity of 6.4 to 14.6 by axis.", "Each charge's spin was chosen at a k-point that splits degenerate levels, and in PBEsol unless another came close there, so a higher one may be the true one. Only its likeliest places were calculated, so a lower one may have been missed. Only the nearest neighbours are listed, so longer bonds may be left out.", "The remaining notes are on the crystal's structure and ground state.", "The gap in r²SCAN+rVV10 is typically 20 to 30% too narrow, by our tests."], "caution": "Some of these results are doubtful; see the notes after them.", "structure": {"cell": {"a": 3.3, "c": 13.149}, "sites": [["W", "2c", "1/3", "2/3", 0.25], ["Se", "4f", "1/3", "2/3", 0.6233]], "relaxed_in": "r²SCAN+rVV10", "starting_structure": "a measured one from the Crystallography Open Database"}, "values": {"host_band_gap_eV": 1.5, "stable_charges": [2, 1, 0], "further_charges_may_be_stable": true, "transition_levels": [{"charges": "+2/+1", "above_valence_band_eV": 0.45, "below_conduction_band_eV": 1.05}, {"charges": "+1/0", "above_valence_band_eV": 0.79, "below_conduction_band_eV": 0.71}], "formation_energy_with_fermi_level_at_valence_band_top_eV": {"+2": 1.64, "+1": 2.09, "0": 2.88}, "formation_energy_with_fermi_level_in_mid_gap_eV": 2.84, "growth_for_these_energies": {"favours_the_defect": "most", "chemical_potentials_from_elements_at_0_K_eV": {"Zn": -0.74}, "in_equilibrium_with": ["elemental W", "solid ZnSe from the Materials Project"]}, "unpaired_electrons": {"+2": 0, "+1": 1, "0": 0}, "capture_of_a_carrier": {"charge_before": 0, "captures": "hole", "zero_phonon_line_eV": 0.79, "relaxation_energy_eV": 0.03, "mean_phonon_energy_meV": null, "huang_rhys_factor": null, "classical_barrier_to_nonradiative_capture_eV": null, "emission_peak_if_radiative_eV": 0.76, "emission_width_at_300_K_eV": 0.1}}, "ground_state": {"method": "r²SCAN+rVV10", "program": "our DFT code", "energy_above_hull_meV_per_atom": 0, "magnetic_order": "none"}, "notes_on_the_results": {"notes": ["Aligned by the mean electrostatic potential, HSE06's valence-band top lies 0.18 eV below r²SCAN+rVV10's, and its conduction-band bottom 0.20 eV above r²SCAN+rVV10's, whose gap is 1.12 eV with the supercell's settings. These values leave out spin–orbit coupling, which narrows the ground state's gap by 0.08 eV. Unless it is said below, a deep level stays put while those edges move, so its depth changes by that edge's shift.", "With r²SCAN+rVV10, VASP also relaxed the states that are stable or nearly so in a larger supercell, of 114 atoms whose images lie 14.4 Å apart, and corrected them likewise. That changed their energies by +0.23 eV at +2, +0.02 eV at +1 and −0.05 eV at 0. The results include those changes, while the structures, the relaxation that follows a capture and any other state's energy are the first cell's. Counting from the valence-band top, the first cell alone gave (+2/+1) at 0.65 eV; (+1/0) at 0.87 eV. A still larger cell might move (+2/+1) by up to as much again, either way.", "At a charge of +2, it has 6 Se at 2.56 Å. At a charge of +1, with one unpaired electron and 79% of the atoms' spin on one Zn and six W, it has 6 Se at 2.58 Å. At a charge of 0, it has 6 Se at 2.60 Å.", "From its element at 0 K, whatever else that would form, it costs 0.74 eV less.", "At a charge of 0 the defect can capture a hole from the valence-band top, which frees 0.79 eV. The atoms then move, by 1.3 amu^½ Å in mass-weighted distance, and give 0.03 eV to phonons, so the emission peaks at 0.76 eV. They relax too little within the cell for the phonons' energy to be told from noise, but by a classical estimate the band is 0.10 eV wide at half its height at 300 K. As it came, that energy is 16 meV, for a Huang–Rhys factor of 2.1, which is only for information. The two states' parabolas cross 4.4 eV up, which is the classical barrier to capture without light. Any error in HSE06's gap passes into these energies. With so little relaxation the barrier can't be told from noise either. In our tests in GaN, this method's emission peaks were 0.15 to 0.9 eV too low.", "No run was made at a negative charge, since the search stops where PBEsol shows no level of the defect's own for more electrons, so such a state isn't ruled out.", "The functionals r²SCAN+rVV10 and HSE06 agree that this defect can turn positive (a donor level), and that it is stable at a charge of +2, +1 and 0. A level counts here however deep it is, and needn't dope the crystal. Further charges may be stable in each. Of the levels that can be compared, (+2/+1) differs most: r²SCAN+rVV10 and HSE06 put it 30% and 36% of the way up their gaps, and differ by 6% of the gap. These results aren't independent: the hybrid starts from r²SCAN+rVV10's structures and spins and tries no other charge, and r²SCAN+rVV10 takes HSE06's band edges. The defect wasn't calculated in DD-RSH-CAM.", "Across a series of dopants between the atoms in this crystal, r²SCAN+rVV10, HSE06 and DD-RSH-CAM mostly agree on the trend of the levels that all three give as values. Among 8 dopants, 18 pairs of those levels have the same charges and lie at least 5% of the gap apart in some functional, and all three put 17 of these pairs in the same order. That leaves out any level that one of them doesn't settle, on which they may agree less. On whether a dopant can turn positive, negative, both or neither anywhere in the gap, they agree for 10 of the 11 whose stable charges all three give."]}, "run_times": {"this_property": ["Our DFT code, r²SCAN single point, 2 runs (6 atoms): 4 s (363 k-points) and 6 s (98 k-points) on 4 vCPUs.", "Our DFT code, r²SCAN single point with band energies, 3 runs (6 atoms): from 4 s (98 k-points, bands at 27 k-points) to 15 s (243 k-points, bands at 4 k-points) on 4 vCPUs, summing to 28 s.", "Our DFT code, HSE06 single point with band energies (6 atoms, 128 k-points, bands at 3 k-points): 21 s on 16 vCPUs (AMD EPYC).", "Our DFT code, r²SCAN DFPT Γ-point phonons, permittivity and Born charges with their ground state (6 atoms, 128 k-points, further k-points of its own for the field's response): 44 s on 4 vCPUs (AMD EPYC 9R45).", "pydefect, finite-size charge corrections, 11 runs: 2 to 3 s each on 4 vCPUs (AMD EPYC), summing to 26 s.", "Its runs, timed or not, include those on the perfect crystal, and any on an element, but not those behind its hull of competing phases."]}}